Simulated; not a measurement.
{"formula": "SrSbS2F", "space_group": "P-1", "property": "point defect", "of": {"defect": "F on S's site", "site": ["S", "2i", 0.2186, 0.9615, 0.1909]}, "method": {"name": "HSE06 supercell at one k-point, with the atoms held where r²SCAN+rVV10 left them after a search in PBEsol, and corrected for its size", "program": "VASP 6.6.1, with our DFT code for the band gap and the permittivities, and pydefect 0.10.1 for the correction"}, "notes": ["Charges from +1 to −1 were calculated, in a supercell of 80 atoms whose images lie 11.7 Å apart. There, at one mean-value k-point, away from Γ, VASP relaxed 13 defect structures with PBEsol, and then, with r²SCAN+rVV10, the best at each charge that the defect held. A relaxation stops, often at its first step in the second functional, once it is predicted to gain under 4 meV more in the first or 8 meV in the second, and that gain is counted. One that runs out of steps may have up to 50 meV left. The size correction (after Kumagai and Oba) uses a static permittivity of 10.0 to 14.3 by axis. Of three sites it is on the one that is lowest at a charge of +1, by 0.08 and 0.70 eV in PBEsol. Its other charges were started only there, and on another site its levels may differ. Of the four sites that S has, only three were calculated.", "VASP then ran HSE06 on three of the defect's structures and on the perfect cell, with the atoms held. Those are the states that were stable in r²SCAN or might become so, and the hybrid hasn't tested any other charge. The valence-band top is the perfect cell's highest level, moved by r²SCAN's step from its k-point to the true top, and the gap of 2.1 eV is HSE06's by our DFT code. These values leave out spin–orbit coupling, which hardly changes the ground state's gap.", "Only the nearest neighbours are listed, so longer bonds may be left out.", "The remaining notes are on the crystal's structure and ground state.", "The gap in r²SCAN+rVV10 is typically 20 to 30% too narrow, by our tests."], "caution": "Some of these results are doubtful; see the notes after them.", "values": {"host_band_gap_eV": 2.06, "stable_charges": [1, -1], "further_charges_may_be_stable": true, "transition_levels": [{"charges": "+1/-1", "above_valence_band_eV": 1.89, "below_conduction_band_eV": 0.17}]}, "structure": {"cell": {"a": 5.785, "b": 5.857, "c": 13.34, "alpha": 85.58, "beta": 86.12, "gamma": 89.84}, "sites": [["Sr", "2i", 0.2318, 0.4792, 0.106], ["Sr", "2i", 0.2682, 0.0162, 0.8939], ["Sb", "2i", 0.2295, 0.9635, 0.3688], ["Sb", "2i", 0.2735, 0.5975, 0.6318], ["S", "2i", 0.1599, 0.3813, 0.3772], ["S", "2i", 0.2186, 0.9615, 0.1909], ["S", "2i", 0.2809, 0.5278, 0.8093], ["S", "2i", 0.335, 0.0203, 0.6291], ["F", "2i", 0.0001, 0.2489, 0.9993], ["F", "2i", 0.5, 0.2516, 0.9992]], "relaxed_in": "r²SCAN+rVV10", "starting_structure": "a calculated one from the Open Quantum Materials Database"}, "ground_state": {"method": "r²SCAN+rVV10", "program": "our DFT code", "energy_above_hull_meV_per_atom": 0, "magnetic_order": "none"}, "notes_on_the_results": {"notes": ["As the Fermi level rises through the gap, the defect's charge goes from +1 to −1. (+1/−1) lies 1.89 eV above the valence-band top and 0.17 eV below the conduction-band bottom. It takes more than one electron at once (negative U), and there the charge 0 lies 0.13 eV higher by a hydrogen-like estimate.", "Counting from the valence-band top, the study from r²SCAN+rVV10's energies, in the same gap, has (+1/0) at 1.83 eV; (0/−1) at 1.86 eV. That study's energy at a charge of 0 isn't plain r²SCAN's, whose self-interaction tends to spread a carrier. The trapped electron's energy is taken from its orbital, as calculated in the same structure without that carrier. Not all of that study's levels are settled.", "At a charge of +1, it has 1 Sb at 2.09 Å and 2 Sr at 2.94 Å, where S had 1 Sb at 2.38 Å and 4 Sr at 3.10 to 3.15 Å (of which 2 Sr are now 3.58 to 3.64 Å away), and lies 0.5 Å off the site. At a charge of −1, it has 1 Sb at 2.11 Å and 2 Sr at 2.89 to 2.98 Å, where S had 1 Sb at 2.38 Å and 4 Sr at 3.10 to 3.15 Å (of which 2 Sr are now 3.44 to 3.48 Å away), and lies 0.4 Å off the site, and one S atom has moved 0.9 Å off its site.", "A charge of 0 came out stable in r²SCAN, and here its energy is only an estimate, so the level that skips it may be false."], "on_the_method": {"known_error": "This sort of defect wasn't checked systematically, but donors' levels deeper than 0.1 eV were 0.3 eV from measured ones on average, and anion vacancies' 0.5 eV."}}, "run_times": {"this_property": ["Our DFT code, r²SCAN single point (20 atoms, 24 k-points): 19 s on 4 vCPUs (AMD EPYC).", "Our DFT code, r²SCAN single point (20 atoms, 100 k-points): 16 s on 16 vCPUs (AMD EPYC).", "Our DFT code, r²SCAN single point with band energies, 3 runs (20 atoms, 24 k-points): from 8 s (bands at 15 k-points) to 13 s (bands at 70 k-points) on 16 vCPUs (AMD EPYC), summing to 33 s.", "Our DFT code, HSE06 single point with band energies (20 atoms, 24 k-points, bands at 3 k-points): 2.0 min on 32 vCPUs (Intel Xeon).", "Our DFT code, r²SCAN single point with band energies (20 atoms, 50 k-points, bands at 4 k-points): 13 s on 16 vCPUs (Intel Xeon).", "Our DFT code, r²SCAN DFPT Γ-point phonons, permittivity and Born charges with their ground state (20 atoms, 36 k-points, further k-points of its own for the field's response): 4.0 min on 16 vCPUs (Intel Xeon).", "pydefect, finite-size charge corrections, 16 runs: 2 to 3 s each on 4 vCPUs, summing to 35 s.", "Its runs, timed or not, include those on the perfect crystal, and the semilocal search for the defect's structures."]}}